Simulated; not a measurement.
{"formula": "CoGaCrO4", "space_group": "P4_122", "property": "band gap and magnetic moments under pressure", "method": {"name": "r²SCAN+U (U = 2.3 eV on Co and 1 eV on Cr), from cells of slightly less and more volume with the shape and atoms relaxed, at 0 K", "program": "dft", "known_error": "In our tests of r²SCAN on nine mostly stiff crystals without moments, the gap's dE/d ln V was on average 1.0 eV from the measured one and its dE/dP 7 meV per GPa, though a soft crystal's error per GPa can be many times that, and those tests say nothing of a magnet's slopes."}, "notes": ["The remaining notes are on the crystal's structure and ground state.", "In our tests on oxides, the gap in r²SCAN with a U missed measured ones by 0.5 eV on average, and was about as often too wide as too narrow.", "r²SCAN+U can choose the wrong magnetic order, or give one to a crystal that really has none."], "caution": "Some of these results are doubtful; see the notes after them.", "values": {"gap_slope_with_pressure_meV_per_GPa": -0.2, "gap_slope_with_log_volume_eV": 0.03, "least_direct_gap_slope_with_log_volume_eV": 0.68, "log_moment_slope_with_log_volume": 0.19, "hydrostatic_bulk_modulus_GPa": 195}, "structure": {"cell": {"a": 5.915, "c": 8.361}, "sites": [["Co", "4c", 0.2515, 0.2515, 0.375], ["Ga", "4a", 0, 0.2482, 0], ["Cr", "4b", 0.5, 0.2484, 0], ["O", "8d", 0.0223, 0.2488, 0.7625], ["O", "8d", 0.249, 0.4741, 0.9883]], "relaxed_in": "r²SCAN+U (U = 2.3 eV on Co and 1 eV on Cr)", "starting_structure": "a calculated one from the Open Quantum Materials Database"}, "ground_state": {"method": "r²SCAN+U", "program": "dft", "energy_above_hull_meV_per_atom": 2, "band_gap_eV": 2.96, "magnetic_order": "ferrimagnetic"}, "notes_on_the_results": {"notes": ["With 2% less and more volume (steps of 0.02 in ln V), and the shape and atoms relaxed, in the same magnetic order, the pressure changes by +4.06 and −3.72 GPa, which is a bulk modulus of 195 GPa. Each 1% of volume changes a by 0.34% and c by 0.33%.", "The r²SCAN+U gap changes by −2 meV when squeezed and by −1 meV when stretched, so dE/d ln V is 0.03 eV and dE/dP is −0.2 meV per GPa. The two sides differ, so that slope is rough.", "The least direct gap changes by −15 meV when squeezed and by +12 meV when stretched, so its dE/d ln V is 0.68 eV and its dE/dP is −3.5 meV per GPa.", "The integral of the spin density's size, which is 0.85 μB per atom, changes by −0.39% when squeezed and by +0.38% when stretched, so d ln m/d ln V is 0.19.", "A slope of under 1 eV in the volume is within the method's error, so even its sign is unsure."]}, "run_times": {"this_property": ["r²SCAN+U relaxation in a fixed cell, 5 runs (28 atoms, 150 k-points, spin-polarised): from 38 s (1 step) to 77 s (5 steps) on 16 vCPUs (AMD EPYC), summing to 5.0 min.", "r²SCAN+U single point with band energies, 3 runs (28 atoms, 150 k-points, bands at 19 k-points, spin-polarised): 32 to 34 s each on 16 vCPUs (AMD EPYC), summing to 1.7 min.", "Together these used 1.8 vCPU-hours."]}}